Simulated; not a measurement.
{"formula": "CePt3Al2", "space_group": "P6/mmm", "property": "core-level shift in X-ray photoemission", "of": {"line": "Al 2p", "reference": "aluminium, in space group 225"}, "method": {"name": "r²SCAN without spin–orbit coupling, with a core electron lifted to the Fermi level on one atom in a supercell of 48 atoms, and the valence electrons relaxed (ΔSCF). Our own script subtracts the reference crystal's result", "program": "VASP 6.6.1", "known_error": "Our only tests on magnets were ten lines of Fe, Co, Ni, NiO, Co₃Sn₂S₂, CuBi₂O₄ and VN (to which r²SCAN gives moments), of which divalent Cu's lay 1.5 eV below the measured one, and the others from 0.7 below to 0.4 above, while in ionic oxides without moments most lines were about 1 eV too high."}, "notes": ["The spins were started in the crystal's antiferromagnetic order. The reference, aluminium, is calculated with no moments allowed, so any shift includes what the moments themselves do.", "The f states of Ce are treated as ordinary bands, without spin–orbit coupling or a correction for their correlation. If they lie at the Fermi level, both the hole's screening and the energy, which is counted from there, are less sure than usual.", "A positive shift is a higher binding energy than the reference's. The initial-state part is from the level's depth in the ground state, and the screening part is positive where the hole is screened less well than in the reference. Satellites, vibrations and surfaces are left out.", "The level's depth is from the crystal's own cell, and the screening part from two runs of the supercell with the same settings, with the hole and without. There the hole's atom is a species of its own, and the others may have softer PAW files.", "The reference was calculated at its measured structure.", "The remaining notes are on the crystal's structure and ground state.", "A real form can lie above another if it is made at high pressure or temperature. DFT can also misrank two forms, as r²SCAN puts rutile above anatase, and hcp Co above bcc.", "r²SCAN leaves the 4f electron of trivalent Ce at the Fermi level, which can make an insulator a metal. A partly filled 4f shell has several states in r²SCAN, and a calculation can end in one that is up to 0.1 eV per atom above the lowest.", "r²SCAN can give a metal moments that are too large, or that the real one lacks, and can choose the wrong order."], "caution": "The crystal's structure or ground state is in some doubt; see the notes after the results.", "structure": {"cell": {"a": 5.606, "c": 3.959}, "sites": [["Ce", "1a", 0, 0, 0], ["Pt", "3g", 0.5, 0, 0.5], ["Al", "2c", "1/3", "2/3", 0]], "relaxed_in": "r²SCAN", "starting_structure": "a measured one from the Crystallography Open Database"}, "values": {"binding_energy_from_the_fermi_level_eV": 72.54, "binding_energy_shift_eV": -0.16, "initial_state_part_eV": -0.44, "screening_part_eV": 0.28, "counted_from": "the Fermi level", "reference_counted_from": "the Fermi level"}, "ground_state": {"method": "r²SCAN", "program": "our DFT code", "energy_above_hull_meV_per_atom": 17, "magnetic_order": "antiferromagnetic", "kind_of_order_is_decided_in_this_method": false}, "notes_on_the_results": {"notes": ["The remaining notes are on the crystal's structure and ground state.", "The crystal lies 17 meV per atom above another structure of this formula, one from our own calculations in space group P-3m1.", "The magnetic order is undecided, since the states that were compared may fill their orbitals differently.", "Spin–orbit coupling takes the ground state's density of states at the Fermi level from 0.35 to 0.55 per eV per atom. So large a change may come from a sharp peak, and is then unreliable."]}, "run_times": {"this_property": ["VASP, r²SCAN ground state with its core levels, 2 runs: 12 s (1 atom, 23×23×23 k-mesh) and 80 min (12 atoms, 420 k-points, spin-polarised) on 16 vCPUs (AMD EPYC).", "VASP, r²SCAN ΔSCF core-level binding energy from a ground state and a core-hole run, 2 runs: 77 s (27 atoms, 4×4×4 k-mesh) and 4.8 h (48 atoms, 36 k-points, spin-polarised) on 16 vCPUs (AMD EPYC).", "Together these used 98 vCPU-hours.", "Its runs, timed or not, include those on its reference."]}}